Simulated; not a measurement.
{"formula": "Na2MnPd2O6", "space_group": "C2/m", "property": "magnetic ground state among collinear orders", "method": {"name": "r²SCAN+U (U = 1.7 eV on Mn)", "program": "dft", "known_error": "On oxides and halides with a U in our tests, it told rightly whether a magnet has a net moment or is an antiferromagnet in 158 of 184, missed measured ordered moments by 0.3 μB on average, and gave an order to 10 of 11 that really have none. Its competing phases and elements may have used any of our builds. Put on one zero, their energies agreed within 0.13 meV per atom in nine of ten, but about one magnetic run in fifty ended in another state."}, "notes": ["The moments are spins alone, and a site's is that within a sphere whose radius is about 0.4 of its atom's shortest bond.", "In our tests on oxides of divalent Mn or Ni, the gap in r²SCAN with a U was mostly too narrow, by up to 1.8 eV."], "caution": "Some of these results are doubtful; see the notes after them.", "structure": {"cell": {"a": 5.262, "b": 9.307, "c": 5.693, "beta": 108.08}, "sites": [["Na", "4g", 0, 0.1637, 0], ["Mn", "2c", 0, 0, 0.5], ["Pd", "4h", 0, 0.3349, 0.5], ["O", "4i", 0.2783, 0, 0.3027], ["O", "8j", 0.2373, 0.1788, 0.6972]], "relaxed_in": "r²SCAN+U (U = 1.7 eV on Mn)", "starting_structure": "a calculated one from the Alexandria database"}, "values": {"magnetic_order": "antiferromagnetic", "kind_of_order_is_decided_in_this_method": true, "net_moment_μB_per_formula_unit": 0.0, "site_moments_μB": {"Mn": [4.11, -4.11]}, "list_of_orders": [{"order": "the ground state's order (spins opposed in all of the Mn–Mn pairs at 5.26 Å, half at 5.35 Å and none at 5.69 Å)", "energy_meV_per_magnetic_atom": -3.6}, {"order": "spins opposed in all of the Mn–Mn pairs at 5.26 Å, half at 5.35 Å and all at 5.69 Å", "energy_meV_per_magnetic_atom": -3.0}, {"order": "spins opposed in none of the Mn–Mn pairs at 5.26 Å, none at 5.35 Å and all at 5.69 Å", "energy_meV_per_magnetic_atom": -1.2}, {"order": "parallel spins", "energy_meV_per_magnetic_atom": 0}]}, "ground_state": {"method": "r²SCAN+U", "program": "dft", "energy_above_hull_meV_per_atom": 107}, "notes_on_the_results": {"notes": ["By their coarse meshes of k-points, the list's energies can be several meV off.", "Spins are opposed in all of the Mn–Mn pairs at 5.26 Å and in half at 5.35 Å. The spins form alternating (110) layers, 4.4 Å apart.", "This is the lowest state found from ten collinear starts. The list's distances and energies, per Mn, are from rougher runs with fewer k-points, on the structure relaxed from parallel spins. With the full k-points, and relaxed only where that promised a gain, this state lies 3.5 meV per Mn below parallel spins. Relaxing this order promised next to no gain, so its structure is the one to which the parallel start relaxed. The list leaves out further states, from +0.2 up.", "The electrons with a U may settle in several states, and this is the lowest that a search found in this cell."]}}